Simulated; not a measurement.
{"material": "amorphous Al₂O₃", "defect": "V in place of Al", "method": "These results are calculated by density functional theory, in the hybrid HSE06 unless a key names another functional. The film is modelled by 6 periodic cells, with no surface, which were chosen from 8 for a low energy and a wide gap. First the learned potential PET-MAD-S 1.6 quenched them from the melt at about 60 K/ps, with springs to keep hot anions from pairing. r²SCAN then aged each by keeping whichever of over 100 local disturbances lowered it, and r²SCAN+rVV10 relaxed it to zero stress. Plain r²SCAN then relaxed its atoms once more. Each site is a random Al atom of a cell. The film only relaxes about the defect, and isn't melted or annealed with it, so an impurity that was there during growth may be bonded otherwise. Our plane-wave PAW DFT code relaxed each charge at fixed volume and spin, first in r²SCAN (500 eV) from distorted starts and from the neighbouring charges' structures, and then in HSE06 (450 eV) from the best of those, at the k-point (¼, ¼, ¼), with Γ too for the band edges. Spin–orbit coupling and zero-point motion are left out. Charged cells have Kumagai and Oba's correction, and vertical levels that of Gake et al., both in our own code, with the film's dielectric constants from perturbation theory in r²SCAN, at Γ in one to three of its cells.", "known_error": "In our tests, mostly on vacancies, H and main-group guests in oxides and nitrides, a site's thermodynamic level in HSE06 moved by 0.05 eV in VASP at the same structures (root mean square), by 0.2 in a cell four times as large, and by 0.2 with 60% more starts, which moved a mean of six sites by 0.1. Most hardly moved, and a few by 1 eV or more. Those starts moved HSE06's vertical levels by 0.4 eV, and formation energies in both HSE06 and r²SCAN by 0.2, apart from two sites in Si₃N₄. Where we compared them, HSE06's gaps of such cells lay from about 1.5 eV under measured ones (SiO₂ and AlN) to about 1 over (Nb₂O₅), so whether a level near an edge is in a real film's gap isn't settled.", "check_against_measurements": "In HSE06, eleven vertical levels in amorphous oxides were 0.9 eV from measured absorption, photoemission and detrapping energies (root mean square), which misses our bar of 0.6, though an absorption also has the attraction that these leave out. The error in a change was 1.2 eV, against 2.1 for predicting none. HSE06's thermodynamic levels in two silicate glasses failed against redox potentials in melts: under 80% of pairs were in order, and changes were worse than predicting none. A melt compensates each charge and these cells don't, and the errors follow the defect's charge, by about 1 eV for each unit.", "definitions": "A level is the Fermi level at which two relaxed charges are equal in energy, whatever barrier lies between them. A vertical level keeps the atoms of its first charge, and has no attraction between electron and hole. Each method's edges are its own highest filled and lowest empty levels of the same cell with nothing added. They can be tail states, and they and the film's own traps can lie on the miscoordinated atoms that a fast quench leaves. U is the level at which a charge gains an electron less that at which it loses one. It is given only at sites where every carrier is on or beside the defect, and the spin on the V changes in both steps with no bond between anions made or broken, so its mean needn't be the difference of the mean levels. A carrier counts as spread if under about half of it lies in a sphere of 15 atoms' volume. So small a cell can't hold a shallow, hydrogen-like state. A state with no unpaired electron is spin-restricted. Each method has its own state of each charge, which is the lowest that it found, except that one with a spread carrier has to be 0.7 eV lower to count, and one with a carrier trapped elsewhere 0.5 eV. Charges that weren't tried can be lower, as the film itself can trap further carriers. A bond is any contact within 0.45 Å of the covalent radii's sum that no third atom bridges at over 80°. Formation energies have the Fermi level at the method's own valence edge, and exchange atoms with bcc V and fcc Al. They leave out what the glass itself gained, where undoing the defect shows a gain. If the V held all the change, its formal valence would be the charge plus 3.", "charges_tried": ["+2", "+1", "0", "−1"], "sites": 6, "levels": [{"charges": "+2/+1", "above_valence_edge_in_hse06_ev": {"mean": 0.93, "standard_deviation": 0.47, "sites": 6}, "below_conduction_edge_in_hse06_ev": {"mean": 4.53, "standard_deviation": 0.47, "sites": 6}, "above_valence_edge_by_site_in_hse06_ev": [1.35, 0.93, 0.35, 1.33, 0.35, 1.26], "above_valence_edge_in_r2scan_ev": {"mean": 0.56, "standard_deviation": 0.44, "sites": 6}}, {"charges": "+1/0", "above_valence_edge_in_hse06_ev": {"mean": 2.42, "standard_deviation": 0.5, "sites": 6}, "below_conduction_edge_in_hse06_ev": {"mean": 3.04, "standard_deviation": 0.42, "sites": 6}, "above_valence_edge_by_site_in_hse06_ev": [3.06, 2.63, 2.11, 2.68, 1.61, 2.44], "above_valence_edge_in_r2scan_ev": {"mean": 1.88, "standard_deviation": 0.49, "sites": 6}}, {"charges": "0/−1", "above_valence_edge_in_hse06_ev": {"mean": 4.7, "standard_deviation": 0.32, "sites": 6}, "below_conduction_edge_in_hse06_ev": {"mean": 0.76, "standard_deviation": 0.27, "sites": 6}, "above_valence_edge_by_site_in_hse06_ev": [5.21, 4.51, 4.83, 4.49, 4.35, 4.83], "above_valence_edge_in_r2scan_ev": {"mean": 3.93, "standard_deviation": 0.31, "sites": 6}}], "vertical_levels": [{"from_charge": "+2", "to_charge": "+1", "above_valence_edge_in_hse06_ev": {"mean": 2.34, "standard_deviation": 0.54, "sites": 6}, "below_conduction_edge_in_hse06_ev": {"mean": 3.12, "standard_deviation": 0.56, "sites": 6}, "above_valence_edge_by_site_in_hse06_ev": [2.6, 2.41, 1.61, 2.86, 1.76, 2.8]}, {"from_charge": "+1", "to_charge": "+2", "above_valence_edge_in_hse06_ev": {"mean": -0.16, "standard_deviation": 0.23, "sites": 4}, "below_conduction_edge_in_hse06_ev": {"mean": 5.65, "standard_deviation": 0.25, "sites": 4}, "above_valence_edge_by_site_in_hse06_ev": [0.11, -0.44, null, -0.2, null, -0.11], "notes_on_hse06": ["At 3 of the 6 sites it lies within the valence band.", "At 2 of the 6 sites there is no value, as a carrier lay away from the defect, the orbital nearest the gap wasn't the defect's, the changed state wasn't found on it, or a calculation failed. The mean leaves such sites out."]}, {"from_charge": "+1", "to_charge": "0", "above_valence_edge_in_hse06_ev": {"mean": 4.06, "standard_deviation": 0.72, "sites": 6}, "below_conduction_edge_in_hse06_ev": {"mean": 1.4, "standard_deviation": 0.67, "sites": 6}, "above_valence_edge_by_site_in_hse06_ev": [5.0, 4.04, 3.48, 4.44, 3.0, 4.4]}, {"from_charge": "0", "to_charge": "+1", "above_valence_edge_in_hse06_ev": {"mean": 0.89, "standard_deviation": 0.47, "sites": 6}, "below_conduction_edge_in_hse06_ev": {"mean": 4.57, "standard_deviation": 0.36, "sites": 6}, "above_valence_edge_by_site_in_hse06_ev": [1.58, 1.25, 0.88, 0.51, 0.29, 0.85]}, {"from_charge": "0", "to_charge": "−1", "above_valence_edge_in_hse06_ev": {"mean": 6.09, "standard_deviation": 0.23, "sites": 5}, "below_conduction_edge_in_hse06_ev": {"mean": -0.64, "standard_deviation": 0.16, "sites": 5}, "above_valence_edge_by_site_in_hse06_ev": [6.44, null, 6.07, 6.0, 5.79, 6.13], "notes_on_hse06": ["At 5 of the 6 sites it lies within the conduction band.", "At 1 of the 6 sites there is no value, as a carrier lay away from the defect, the orbital nearest the gap wasn't the defect's, the changed state wasn't found on it, or a calculation failed. The mean leaves such sites out."]}, {"from_charge": "−1", "to_charge": "0", "above_valence_edge_in_hse06_ev": {"mean": 3.21, "standard_deviation": 0.4, "sites": 6}, "below_conduction_edge_in_hse06_ev": {"mean": 2.25, "standard_deviation": 0.33, "sites": 6}, "above_valence_edge_by_site_in_hse06_ev": [3.83, 2.88, 3.57, 2.95, 2.87, 3.16]}], "u_by_charge_in_hse06_ev": {"+1": {"mean": 1.5, "standard_deviation": 0.26, "sites": 6}, "0": {"mean": 2.28, "standard_deviation": 0.4, "sites": 6}}, "states_in_hse06": [{"charge": "+2", "sites_where_it_is_the_lowest_of_the_charges_tried_somewhere_in_the_gap": 6, "sites_by_unpaired_electrons": {"0": 6}, "bonds_of_the_added_V": {"O": {"mean_number": 4.7, "mean_length_angstrom": 1.79}}, "formation_energy_in_r2scan_ev": {"mean": -0.17, "standard_deviation": 0.68, "sites": 6}}, {"charge": "+1", "sites_by_where_its_carriers_lie": {"on or beside the defect": 6}, "sites_where_it_is_the_lowest_of_the_charges_tried_somewhere_in_the_gap": 6, "sites_by_unpaired_electrons": {"1": 6}, "sites_by_element_with_most_spin": {"V": 6}, "spin_on_the_added_V_where_the_state_has_unpaired_electrons": {"mean": 0.95, "standard_deviation": 0.02, "sites": 6}, "bonds_of_the_added_V": {"O": {"mean_number": 4.8, "mean_length_angstrom": 1.88}}, "formation_energy_in_r2scan_ev": {"mean": 0.39, "standard_deviation": 0.3, "sites": 6}}, {"charge": "0", "sites_by_where_its_carriers_lie": {"on or beside the defect": 6}, "sites_where_it_is_the_lowest_of_the_charges_tried_somewhere_in_the_gap": 6, "sites_by_unpaired_electrons": {"2": 6}, "sites_by_element_with_most_spin": {"V": 6}, "spin_on_the_added_V_where_the_state_has_unpaired_electrons": {"mean": 1.83, "standard_deviation": 0.01, "sites": 6}, "bonds_of_the_added_V": {"O": {"mean_number": 4.7, "mean_length_angstrom": 1.94}}, "formation_energy_in_r2scan_ev": {"mean": 2.27, "standard_deviation": 0.25, "sites": 6}}, {"charge": "−1", "sites_by_where_its_carriers_lie": {"on or beside the defect": 6}, "sites_where_it_is_the_lowest_of_the_charges_tried_somewhere_in_the_gap": 6, "sites_by_unpaired_electrons": {"3": 6}, "sites_by_element_with_most_spin": {"V": 6}, "spin_on_the_added_V_where_the_state_has_unpaired_electrons": {"mean": 2.65, "standard_deviation": 0.04, "sites": 6}, "bonds_of_the_added_V": {"O": {"mean_number": 5.0, "mean_length_angstrom": 2.08}}, "formation_energy_in_r2scan_ev": {"mean": 6.2, "standard_deviation": 0.45, "sites": 6}}], "film": {"cells": 6, "atoms_in_a_cell": {"Al": 44, "O": 66}, "atoms_of_all_its_cells_by_number_of_bonds_in_r2scan": {"Al": {"4": 123, "5": 122, "6": 19}, "O": {"2": 13, "3": 342, "4": 41}}, "density_in_r2scan_rvv10_g_per_cm3": 3.18, "static_dielectric_constant_in_r2scan": 7.95, "electronic_dielectric_constant_in_r2scan": 2.79, "gap_in_hse06_ev": 5.46, "gap_in_r2scan_ev": 4.36, "cells_found_to_trap_one_hole_stably_with_nothing_added_in_hse06": "6 of 6", "level_of_that_hole_above_valence_edge_in_hse06_ev": {"mean": 0.62, "standard_deviation": 0.25, "sites": 6}, "cells_found_to_trap_one_electron_stably_with_nothing_added_in_hse06": "0 of 6"}, "run_times": ["a batch of r²SCAN relaxations in our DFT code, 98 runs (110 atoms): 11 to 592 s each on 16 vCPUs (AMD EPYC, Intel Xeon).", "a batch of r²SCAN single points in our DFT code, 6 runs (110 atoms): 9 to 12 s each on 16 vCPUs (AMD EPYC).", "a batch of HSE06 relaxations in our DFT code, 36 runs (110 atoms): 42 to 445 s each on 16 vCPUs (AMD EPYC).", "a batch of HSE06 single points in our DFT code, 12 runs (110 atoms): 19 to 1,143 s each on 16 vCPUs (AMD EPYC)."]}